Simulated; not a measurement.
{"formula": "MgFeSn4", "space_group": "I4/mcm", "property": "orbital make-up of the electronic states", "method": {"name": "r²SCAN, with Löwdin's projections of the states", "program": "our DFT code", "known_error": "In our tests on 61 crystals, our DFT code and VASP agreed within 0.05 eV on a centre and 1 point on a share nine times in ten, but another choice of orbitals often changes a share by 10 to 60% of itself, and typically moves a centre by 0.1 eV, or by 0.3 for an early metal's d and 0.7 for a metal's p."}, "notes": ["Our DFT code projects the states on free atoms' orbitals, made orthogonal by Löwdin's method, and our own script averages over energy, so counts and shares are approximate.", "A shell's centre is the mean energy of the middle 80% of its filled states, over all its element's atoms, and its marks are the means around their 10% and 90% points. Its count includes its share of the bonds, so a formally empty shell has one too.", "Energies are from the Fermi level, and states are counted down to −12 eV, or −17 for Sn 5s and Sn 5p. A shell may have gaps between its marks, so its centre is a mean and needn't be a level. Weight in a distant band can pull a mark far out, and the centre too.", "Densities of states are of both spins, and are converged to about 5%, except beside narrow peaks and in dips. Those at the Fermi level are averaged over about 0.1 eV, so beside a steep edge they take in its tail.", "The rest of the states lies in shells that aren't named, such as most elements' outer s, or in no orbital, as between the atoms. Most metals' empty p shells aren't projected on, so their neighbours' counts and shares take in part of that weight.", "These states are calculated without spin–orbit coupling, which would split Sn 5p.", "The remaining notes are on the crystal's structure and ground state.", "r²SCAN puts the magnetic metals Cr, Fe and Co too low in energy beside many of their compounds, so one that has been made can seem unstable, most of all where that element is among its competing phases. r²SCAN puts grey tin, the reference for Sn, about 0.1 eV per atom too far below white tin, the metal (against the real difference in Mehl et al., arXiv:2010.07168). So a metal's formation energy can be about 0.1 eV too high for each Sn atom, as our fit to measured intermetallics also finds, with a wide scatter. That changes its energy above the hull only where elemental Sn is a competing phase.", "r²SCAN can give a metal moments that are too large, or that the real one lacks, and can choose the wrong order."], "values": {"filled_shells": {"Fe 3d": {"electrons_per_atom": 6.9, "centre_eV": -2.34, "lower_mark_eV": -3.8, "upper_mark_eV": -0.6}, "Sn 5s": {"electrons_per_atom": 1.6, "centre_eV": -7.09, "lower_mark_eV": -10.3, "upper_mark_eV": -2.3}, "Sn 5p": {"electrons_per_atom": 2.7, "centre_eV": -3.34, "lower_mark_eV": -8.2, "upper_mark_eV": -0.7}}, "states_at_the_fermi_level_per_eV_per_atom": 0.26, "mean_states_per_eV_per_atom_in_ranges_from_the_fermi_level": {"−1.5 to 0 eV": 0.59, "−0.3 to 0 eV": 0.28, "0 to 0.3 eV": 0.29, "0 to 1.5 eV": 0.5}, "shares_at_the_fermi_level_percent": {"Sn 5p": 49, "Fe 3d": 31, "Sn 5s": 12, "the rest": 8}, "states_at_the_fermi_level_per_eV_per_atom_of_its_element": {"Fe 3d": 0.48, "Sn 5s": 0.044, "Sn 5p": 0.19}}, "structure": {"cell": {"a": 6.782, "c": 11.55}, "sites": [["Mg", "4c", 0, 0, 0], ["Fe", "4a", 0, 0, 0.25], ["Sn", "16l", 0.1578, 0.6578, 0.1408]], "relaxed_in": "r²SCAN", "starting_structure": "a calculated one, made by putting other elements into a structure from the Materials Project or the Crystallography Open Database and relaxing it with the learned potential PET-OMat"}, "ground_state": {"method": "r²SCAN", "program": "our DFT code", "energy_above_hull_meV_per_atom": 141, "magnetic_order": "antiferromagnetic"}, "notes_on_the_results": {"notes": ["Within 1.5 eV of the Fermi level the density of states, per eV and atom and averaged over about 0.1 eV, is highest (0.77) at −0.75 eV. Within 1.5 eV of the Fermi level it is lowest (0.24) at −0.10 eV."]}, "run_times": {"this_property": ["Our DFT code, r²SCAN single point with density of states (12 atoms, 6×6×6 k-mesh, 12×12×12 k-mesh for the density of states, spin-polarised): 1.9 min on 16 vCPUs (AMD EPYC)."]}}